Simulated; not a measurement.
{"formula": "Co2AlSi2", "space_group": "P-3m1", "property": "optical response and colour of a metal", "method": {"name": "r²SCAN", "program": "dft", "known_error": "In our tests on 21 metals, its reflectance near 633 nm missed the measured one by 4 percentage points in the median, but by 19 to 28 in copper, TiN and AuAl₂, and in an earlier test by 38 in VN."}, "notes": ["The spectrum is that of independent particles, without local fields or spin–orbit coupling. The free electrons' damping isn't calculated, but taken as 0.1 eV. The transitions between bands are smeared by 0.1 eV, and their lifetimes, which would smooth peaks and dips, are left out.", "A reflectance is a flat surface's at normal incidence, and the colour is that of its mirror reflection in daylight. They and ε are means over polarisations. The film is free-standing and has that mean ε, and the sunlight is AM1.5G. The sphere is far smaller than the wavelength, and a value for a range is a mean over photon energy.", "The lowest plasmon is taken as the first energy at which ε₁ rises through zero with an ε₂ under 2, or under 5 if that zero is sharp. The strongest peak of energy loss can lie far higher. Over 8 eV ε₁ often grazes zero, so the plasmon can be many eV wide, and another zero could have counted. Its energy hasn't been tested against measurement.", "The remaining notes are on the crystal's structure and ground state.", "A real form can lie above another if it is made at high pressure or temperature. DFT can also misrank two forms, as r²SCAN puts rutile above anatase, and hcp Co above bcc.", "r²SCAN puts the magnetic metals Cr, Fe and Co too low in energy beside many of their compounds, so one that has been made can seem unstable, most of all where that element is among its competing phases."], "structure": {"cell": {"a": 3.894, "c": 4.583}, "sites": [["Co", "2d", "1/3", "2/3", 0.1618], ["Al", "1a", 0, 0, 0], ["Si", "2d", "1/3", "2/3", 0.6519]], "relaxed_in": "r²SCAN", "starting_structure": "a calculated one from the Materials Project"}, "values": {"unscreened_plasma_energy_of_free_electrons_eV": 4.52, "least_unscreened_plasma_energy_over_polarisations_eV": 3.79, "polarisation_of_plasmon_and_onset": "across c", "lowest_plasmon_eV": 20.79, "interband_onset_eV": null, "reflectance_percent": {"450 nm": 37, "550 nm": 38, "633 nm": 43, "650 nm": 44}, "permittivity_at_633_nm": {"ε1": 2.6, "ε2": 12}, "interband_ε2": {"0.5 eV": 20, "0.75 eV": 23, "1 eV": 8.8, "1.25 eV": 9.5, "1.5 eV": 16, "2 eV": 12, "3 eV": 10, "5 eV": 9.6}, "colour_CIELAB": {"L*": 68, "a*": 3, "b*": 2, "C*": 3}, "sunlight_absorbed_by_an_opaque_piece_percent": 53, "daylight_through_a_10_nm_film_percent": 38, "width_of_hyperbolic_range_eV": 0.0, "absorption_of_a_small_sphere_in_water_um2_per_um3": {"400 to 700 nm": 15, "700 to 1350 nm": 8.2}, "mean_interband_ε2_from_800_to_2500_nm": 15}, "ground_state": {"method": "r²SCAN", "program": "dft", "energy_above_hull_meV_per_atom": 31, "magnetic_order": "none"}, "notes_on_the_results": {"notes": ["The free electrons' plasma energy is 4.52 eV (4.8 across c and 3.8 along c). The plasmon is given for light polarised across c, where the crystal conducts best. That polarisation's ε₁ first rises through zero at 1.21 eV, but with an ε₂ of 8.3 that is too damped to count as a plasmon. The lowest zero that is sharp, or has little loss, is the plasmon at 20.79 eV.", "Up to 8 eV, the mean ε₂ of the transitions between bands has local peaks of 25 at 0.6 eV, 17 at 1.6 eV and 16 at 6.2 eV. For light polarised across c, the ε₂ of the transitions between bands is already over 1 at 0.3 eV, the lowest energy that is looked at, so no onset is given. A clear window, in which it stays under 1 just above the plasmon, is looked for only where the plasmon lies under 5 eV.", "Between 0.5 and 5 eV, a small sphere of it in water absorbs with its most prominent peak at 1.16 eV, where its cross-section for each volume is 12 μm² per μm³ and ε is −3.0 + 8.0i for the polarisation that absorbs most. By 5 eV that cross-section has risen further, to 26. The sphere's plasmon needs ε₁ near −3.5 and a small ε₂.", "From 1.00 eV to 1.21 eV, ε₁ is negative for one polarisation and positive for another, and that is the widest of several such stretches. But to count as hyperbolic it has to be larger in size than ε₂ in both, and no such range is 0.05 eV wide. Within that stretch it comes nearest at 1.12 eV, where ε is −5.7 + 8.3i across c and 7.2 + 10i along c.", "The remaining notes are on the crystal's structure and ground state.", "The crystal lies 31 meV per atom above another structure of this formula, one from our own calculations in space group P3m1."]}, "run_times": {"this_property": ["r²SCAN single point with independent-particle optics (5 atoms, 1,152 k-points, 31 empty bands): 3.4 min on 4 vCPUs (AMD EPYC)."]}}